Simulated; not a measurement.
{"material": "amorphous SiO₂/largely crystalline HfO₂ with an oxide layer of 50% Ba and 50% Mg", "family": "dipole layers between amorphous silica and largely crystalline hafnia", "design": {"dopant": "Ba", "codopant": "Mg", "share": 50}, "added_cations_1e14_per_cm2": {"Ba": 3.63, "Mg": 3.63}, "method": "Learned potentials made this structure. NEP89 quenched the two films, and PET-MAD relaxed them, and then, with every mass set to 25 u, melted the middle of the stack at 5000 K, held it at 3200 K for 4.5 ps, cooled it to 1400 K in 9 ps and then to 100 K, and relaxed it. r²SCAN at 500 eV (PAW, Γ point, dipole correction) then relaxed it for up to 12 steps, towards 0.12 eV/Å. Atoms tagged 0 stayed where the potentials put them, and those tagged 2 moved as one body. The undoped stacks' and crystalline oxides' values were calculated beforehand in the DFT code, with the same PAW files. A threshold shift is the vacuum step of a blank, which is the same stack with a layer of HfO₂, less this stack's.", "check_against_measurements": "This method missed its check: for six elements, differences between mean shifts were 0.32 V off, where 0.25 was allowed and predicting no change gives 0.44. That supports a large change's direction, and not its size. The other quantities are unchecked. No measured shift was compared for Ba.", "limits": "There is no silicon channel, gate metal or fixed charge, and the layer was put at the interface by hand. The potentials have no explicit long-range electrostatics. PET-MAD's energies favour large dipoles more than r²SCAN's do, so it probably exaggerates differences between layers. The slab's free faces can set its gap. The melt's height is fixed by an assumed volume for each oxide, which the added thickness mostly repeats.", "note": "This is one small glass. Its step scatters from glass to glass by 0.6 to 1.2 V, depending on the layer, so only the mean of many is a prediction. A state's shares are as the DFT code divides it among the atoms, and another division would give other shares.", "zero_of_the_shifts": "The blank only adds HfO₂ to HfO₂, which should shift nothing, yet its vacuum step lies 0.26 ± 0.05 V from that of the stack with no layer, for an unknown cause. So the zero of these shifts is unsure by about that much, and those from the blank were mostly more negative than the measured ones.", "threshold_shift_of_all_cells_V": {"mean": -0.983, "standard_error": 0.074, "cells": 128, "mean_from_the_stack_with_no_layer": -0.718}, "r2SCAN": {"vacuum_step_hafnia_less_silica_eV": 0.802, "slab_gap_eV": 3.15, "highest_filled_state_shares": {"O": 0.95, "Si": 0.0, "Hf": 0.04, "Ba": 0.0, "Mg": 0.0}, "lowest_empty_state_shares": {"O": 0.64, "Si": 0.3, "Hf": 0.0, "Ba": 0.03, "Mg": 0.03}, "threshold_shift_V": -2.42, "largest_force_left_eV_per_angstrom": 0.102, "dopants": {"Ba": {"effective_coordination_number": 5.59, "oxygen_bond_angstrom": 2.656, "share_of_its_oxygens_on_Si": 0.26, "share_of_its_oxygens_on_Hf": 0.79}, "Mg": {"effective_coordination_number": 3.89, "oxygen_bond_angstrom": 1.987, "share_of_its_oxygens_on_Si": 0.71, "share_of_its_oxygens_on_Hf": 0.43}}, "Si_O_Si_bridges": 43, "oxygens_on_one_Si": 10, "O_O_bonds": 0}, "structure_from_the_learned_potentials": {"cell_angstrom": [10.5, 10.5, 29.0], "elements": "O O O O O O Si Si O Si Si O Si Si O O O Si O O O O O Si O Si O O O O O O Si O O Si Si Si O Si O O O O Si O O O Si O O Si Si Si O Si O O O Si O Si O O O Si O O O Si O O O Hf O Hf O O Hf O O O O O Hf Hf O O O O O O Hf O Hf O O O O Hf O O O O O O Hf Hf Hf Hf O O Hf O O O Hf Hf O O O Hf O O O Hf Hf Hf O Hf O O O Hf Hf O O Hf O O O O O Hf Ba Mg Ba Ba O O O O Mg O Mg O Mg O O Ba", "tags": "0100101101011100000011111000011001011101100101010000111000100011111111112112211222121222121121121111222111121211222221222121222221211211121121111111111111111111", "positions_angstrom": [[6.141, 8.973, 7.416], [10.173, 3.824, 11.809], [9.391, 1.949, 9.176], [10.166, 5.298, 6.37], [0.873, 7.641, 9.935], [6.963, 2.756, 8.528], [8.325, 3.2, 9.26], [8.88, 8.382, 16.399], [1.742, 6.793, 5.598], [4.37, 8.775, 10.617], [8.683, 5.002, 6.976], [8.821, 0.324, 11.329], [8.62, 3.654, 12.178], [1.877, 9.513, 12.372], [5.403, 3.307, 6.57], [3.148, 7.397, 7.774], [1.824, 9.548, 8.099], [3.17, 6.574, 6.37], [3.683, 3.306, 8.548], [4.172, 9.455, 9.165], [5.034, 9.955, 14.722], [7.658, 10.361, 13.554], [9.288, 6.801, 11.307], [3.44, 3.536, 10.123], [5.486, 9.535, 11.39], [0.199, 6.823, 6.12], [8.494, 9.266, 6.692], [4.538, 7.1, 5.641], [6.724, 8.22, 5.12], [4.539, 4.584, 10.772], [10.222, 0.649, 13.892], [7.877, 6.436, 6.754], [0.592, 8.653, 8.686], [1.928, 4.133, 10.322], [10.077, 9.801, 9.169], [9.04, 0.423, 9.673], [0.35, 7.214, 11.398], [3.56, 0.018, 14.638], [7.638, 0.006, 8.93], [7.808, 6.44, 11.899], [9.106, 7.013, 15.584], [3.407, 5.007, 6.621], [8.854, 4.558, 8.549], [1.162, 5.934, 12.076], [5.357, 8.448, 6.059], [7.975, 5.032, 12.805], [4.016, 9.436, 6.401], [3.564, 2.184, 11.008], [8.147, 7.855, 5.91], [7.968, 3.675, 6.29], [6.979, 1.038, 6.582], [7.304, 10.127, 7.403], [2.691, 1.822, 12.336], [5.354, 5.818, 10.023], [2.724, 0.458, 15.92], [4.506, 4.257, 7.537], [0.11, 7.644, 7.522], [5.345, 5.358, 8.45], [7.26, 7.692, 12.706], [3.329, 9.028, 7.849], [9.567, 7.525, 5.142], [6.842, 2.643, 6.918], [7.867, 3.397, 10.786], [3.614, 1.361, 13.577], [2.363, 9.505, 13.93], [8.884, 0.779, 13.071], [4.581, 7.17, 10.356], [2.952, 8.822, 11.424], [6.844, 5.985, 10.652], [1.193, 4.323, 11.754], [0.559, 8.534, 12.35], [1.691, 0.589, 11.944], [10.377, 3.597, 23.878], [3.238, 9.333, 18.267], [7.016, 7.844, 20.066], [10.375, 10.288, 22.352], [5.126, 9.169, 22.065], [6.836, 5.269, 20.153], [5.217, 6.69, 19.78], [5.125, 6.447, 21.866], [5.126, 3.918, 22.056], [6.874, 3.598, 23.875], [3.392, 0.049, 20.118], [8.625, 9.173, 22.06], [5.084, 1.38, 19.747], [6.875, 5.036, 22.346], [10.378, 6.404, 23.818], [10.373, 1.154, 23.829], [10.368, 5.352, 20.096], [1.624, 9.168, 22.061], [8.752, 8.008, 18.034], [3.4, 5.332, 20.245], [1.625, 7.695, 23.449], [10.4, 0.065, 20.278], [3.38, 3.962, 18.655], [8.626, 3.922, 22.064], [10.309, 7.835, 20.039], [3.48, 8.242, 16.538], [6.639, 4.092, 16.144], [6.926, 9.256, 18.614], [5.133, 1.196, 21.868], [8.625, 6.45, 21.863], [3.372, 8.844, 23.88], [6.801, 0.041, 20.217], [1.449, 8.056, 18.171], [5.611, 7.799, 18.051], [6.769, 3.95, 18.36], [1.625, 2.448, 23.454], [8.674, 6.546, 19.72], [5.125, 7.697, 23.452], [1.967, 5.443, 18.086], [5.202, 10.429, 18.169], [10.378, 5.034, 22.346], [3.376, 6.401, 23.822], [1.63, 6.445, 21.864], [10.374, 8.845, 23.876], [3.375, 10.282, 22.351], [10.4, 9.334, 18.694], [6.875, 6.404, 23.82], [6.876, 8.846, 23.878], [8.626, 1.202, 21.868], [1.621, 1.503, 19.732], [1.627, 3.915, 22.06], [10.239, 9.296, 16.357], [3.377, 3.595, 23.877], [3.376, 5.034, 22.347], [8.625, 7.7, 23.448], [5.127, 2.45, 23.45], [3.378, 1.153, 23.821], [8.572, 1.523, 19.726], [1.622, 1.195, 21.871], [3.475, 7.838, 19.65], [4.986, 5.36, 18.158], [6.876, 10.288, 22.353], [1.616, 6.64, 19.686], [1.547, 0.038, 18.29], [10.327, 2.495, 19.707], [8.626, 2.45, 23.455], [3.404, 2.608, 20.166], [8.612, 10.497, 18.367], [6.88, 1.155, 23.829], [1.972, 2.694, 18.082], [6.796, 2.585, 19.987], [4.689, 6.686, 16.537], [10.364, 3.922, 17.659], [7.646, 5.781, 16.063], [1.418, 7.014, 15.674], [6.666, 1.276, 16.091], [3.516, 5.534, 15.433], [6.13, 6.802, 15.214], [8.205, 5.453, 17.994], [2.005, 3.287, 12.751], [7.247, 9.482, 11.853], [8.191, 2.575, 17.918], [6.534, 8.661, 14.484], [8.371, 2.375, 13.127], [0.849, 0.089, 15.385], [7.482, 9.174, 16.195], [5.026, 2.747, 18.12], [5.122, 4.454, 14.006]]}, "structure_after_r2SCAN": {"cell_angstrom": [10.5, 10.5, 29.0], "elements": "O O O O O O Si Si O Si Si O Si Si O O O Si O O O O O Si O Si O O O O O O Si O O Si Si Si O Si O O O O Si O O O Si O O Si Si Si O Si O O O Si O Si O O O Si O O O Si O O O Hf O Hf O O Hf O O O O O Hf Hf O O O O O O Hf O Hf O O O O Hf O O O O O O Hf Hf Hf Hf O O Hf O O O Hf Hf O O O Hf O O O Hf Hf Hf O Hf O O O Hf Hf O O Hf O O O O O Hf Ba Mg Ba Ba O O O O Mg O Mg O Mg O O Ba", "tags": "0100101101011100000011111000011001011101100101010000111000100011111111112112211222121222121121121111222111121211222221222121222221211211121121111111111111111111", "positions_angstrom": [[6.141, 8.973, 7.416], [10.119, 4.0, 11.438], [9.391, 1.949, 9.176], [10.166, 5.298, 6.37], [0.911, 7.615, 9.889], [6.963, 2.756, 8.528], [8.322, 3.198, 9.269], [8.607, 8.115, 16.026], [1.742, 6.793, 5.598], [4.354, 8.77, 10.619], [8.683, 5.002, 6.976], [8.896, 0.383, 11.33], [8.654, 3.77, 12.072], [1.786, 9.534, 12.281], [5.403, 3.307, 6.57], [3.148, 7.397, 7.774], [1.824, 9.548, 8.099], [3.17, 6.574, 6.37], [3.683, 3.306, 8.548], [4.172, 9.455, 9.165], [4.906, 9.828, 14.368], [7.686, 10.672, 13.523], [9.251, 6.869, 11.177], [3.465, 3.557, 10.131], [5.501, 9.495, 11.378], [0.199, 6.823, 6.12], [8.494, 9.266, 6.692], [4.538, 7.1, 5.641], [6.724, 8.22, 5.12], [4.6, 4.565, 10.765], [10.322, 0.713, 13.963], [7.877, 6.436, 6.754], [0.592, 8.653, 8.686], [2.004, 4.262, 10.281], [10.077, 9.801, 9.169], [9.051, 0.427, 9.686], [0.306, 7.242, 11.334], [3.443, -0.116, 14.519], [7.638, 0.006, 8.93], [7.802, 6.528, 11.848], [8.84, 6.73, 15.24], [3.407, 5.007, 6.621], [8.854, 4.558, 8.549], [1.111, 5.988, 12.064], [5.357, 8.448, 6.059], [8.02, 5.124, 12.727], [4.016, 9.436, 6.401], [3.504, 2.235, 11.067], [8.147, 7.855, 5.91], [7.968, 3.675, 6.29], [6.979, 1.038, 6.582], [7.304, 10.127, 7.403], [2.517, 1.824, 12.314], [5.349, 5.838, 10.021], [2.77, 0.177, 15.931], [4.506, 4.257, 7.537], [0.11, 7.644, 7.522], [5.345, 5.358, 8.45], [7.29, 7.794, 12.651], [3.329, 9.028, 7.849], [9.567, 7.525, 5.142], [6.842, 2.643, 6.918], [7.786, 3.382, 10.775], [3.373, 1.348, 13.599], [2.233, 9.474, 13.824], [9.021, 0.925, 13.092], [4.516, 7.158, 10.341], [2.914, 8.857, 11.379], [6.835, 6.061, 10.61], [1.151, 4.399, 11.643], [0.461, 8.584, 12.235], [1.583, 0.594, 11.804], [10.045, 3.388, 23.474], [2.899, 9.222, 17.797], [6.692, 7.633, 19.708], [10.043, 10.078, 21.948], [4.794, 8.96, 21.661], [6.52, 5.045, 19.758], [4.908, 6.48, 19.383], [4.793, 6.238, 21.462], [4.794, 3.709, 21.652], [6.542, 3.389, 23.471], [2.979, -0.148, 19.616], [8.293, 8.964, 21.655], [4.763, 1.16, 19.347], [6.544, 4.827, 21.942], [10.046, 6.194, 23.413], [10.041, 0.945, 23.425], [10.047, 5.142, 19.674], [1.293, 8.959, 21.656], [8.456, 7.771, 17.664], [3.072, 5.136, 19.841], [1.293, 7.486, 23.045], [10.082, -0.134, 19.864], [3.053, 3.744, 18.264], [8.294, 3.714, 21.659], [10.007, 7.619, 19.66], [3.219, 7.987, 16.136], [6.372, 3.821, 15.781], [6.608, 9.007, 18.243], [4.801, 0.988, 21.464], [8.294, 6.241, 21.459], [3.041, 8.634, 23.476], [6.487, -0.168, 19.822], [1.17, 7.929, 17.81], [5.423, 7.49, 17.598], [6.45, 3.732, 18.014], [1.294, 2.24, 23.05], [8.362, 6.318, 19.342], [4.793, 7.488, 23.048], [1.66, 5.284, 17.688], [4.909, 10.159, 17.81], [10.046, 4.825, 21.942], [3.044, 6.192, 23.417], [1.298, 6.236, 21.459], [10.042, 8.636, 23.472], [3.044, 10.073, 21.947], [10.044, 9.104, 18.322], [6.543, 6.195, 23.416], [6.544, 8.637, 23.474], [8.295, 0.993, 21.464], [1.268, 1.312, 19.316], [1.296, 3.706, 21.655], [9.952, 9.036, 15.992], [3.045, 3.386, 23.472], [3.045, 4.824, 21.942], [8.293, 7.491, 23.044], [4.795, 2.241, 23.046], [3.046, 0.944, 23.417], [8.257, 1.305, 19.343], [1.29, 0.986, 21.467], [3.229, 7.64, 19.163], [4.664, 5.103, 17.779], [6.544, 10.079, 21.949], [1.341, 6.468, 19.296], [1.061, -0.075, 17.726], [10.004, 2.303, 19.328], [8.294, 2.24, 23.051], [3.058, 2.398, 19.766], [8.268, 10.29, 17.949], [6.548, 0.946, 23.424], [1.645, 2.493, 17.65], [6.464, 2.362, 19.605], [4.366, 6.405, 16.18], [10.046, 3.766, 17.285], [7.353, 5.52, 15.681], [1.116, 6.781, 15.349], [6.571, 1.037, 15.812], [3.198, 5.234, 15.09], [5.786, 6.466, 14.806], [7.871, 5.234, 17.612], [1.792, 3.282, 12.669], [7.236, 9.658, 11.957], [7.912, 2.388, 17.58], [6.142, 8.314, 14.274], [8.674, 2.553, 13.1], [0.735, 0.034, 15.653], [7.208, 8.884, 15.801], [4.705, 2.518, 17.741], [4.852, 4.039, 13.809]]}, "run_times": ["melt and quench of 2 cells with the learned potential PET-MAD, 64 runs (160 atoms): 2,010 to 4,848 s each on 4 vCPUs (AMD EPYC, Intel Xeon).", "r²SCAN relaxation, 128 runs (160 atoms): 110 to 1,041 s each on 16 vCPUs (AMD EPYC, Intel Xeon).", "HSE06 single point, 4 runs (160 atoms): 398 to 559 s each on 16 vCPUs (AMD EPYC)."]}